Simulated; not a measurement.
{"property": "how strain changes a hop's barrier", "host": "fcc Ir", "formula": "Ir", "defect": "Mg on a site of Ir paired with a vacancy of Ir", "symbol": "Mg_Ir–v_Ir", "method": "Plane-wave PAW DFT, in a supercell of 108 sites with 4×4×4 k-points, Methfessel–Paxton smearing of 0.2 eV and the defect's own symmetry, at 0 K and without vibrations, dispersion or spin–orbit coupling. The starts are the lowest form and the highest saddle of the lowest path for long-range travel that a search with elastic bands had found in r²SCAN, without strain and with an older build. That path keeps the vacancy within 3.9 Å of the guest. PBEsol relaxed the atoms to 0.005 eV/Å without strain, and to 0.01 at each strain of the series. The saddle, to twice those forces, came from a minimum-mode search on 2×2×2 k-points that tested its curvature and order once but not its ends, and was mostly followed by relaxations across that mode and our own Newton steps along it. r²SCAN and RPBE each moved the atoms again, without strain. Each method has its own lattice and elastic constants, and its cutoff's middle is 390 eV in PBEsol, 570 eV in r²SCAN and 390 eV in RPBE. Each relaxed cell was searched for lower electronic states of that symmetry. A strained one starts from the unstrained structure and magnetic order, so another form may come lower under strain. Dipoles come from the stress less the perfect supercell's, averaged over the defect's own symmetry.", "known_error": "This kind missed its check against measurements. The main methods missed five measured migration volumes, all small and four of them in metals, by 93% of their mean size on average, and one in its sign. PBEsol came within 15% on average of ten activation volumes of diffusion in Cu, Ag, Au and Al, but those are mostly the vacancy's formation. Five interstitials' anisotropies at rest in bcc metals came within 4% on average, though four were measured only as one range. No compound or saddle's anisotropy was checked. The k-mesh suits the barrier and the migration volume, in which its error mostly cancels, but is coarse for each state's own relaxation volume and dipole. ", "definitions": "Strain and stress are positive in tension. The conventional cell's a lies along x and its b in the plane of x and y, and tensors are listed as xx, yy, zz, yz, xz and xy. The elastic dipole is minus the formation energy's slope in the strain, with the atoms' chemical potentials fixed. The relaxation volume is that energy's slope in the pressure, where 1 Å³ is 6.24 meV/GPa. It's the crystal's change of volume at a fixed number of sites. An atom's listed neighbours are only its nearest, and may leave out bonds that are over about a tenth longer. So these volumes and the series leave out the new site that a vacancy's atom may take elsewhere, which its formation volume and enthalpy would include. The barrier is the saddle's energy over the lowest form's, which needn't lie beside it, and leaves out the defect's formation. The migration dipole is the saddle's less the mean over the lowest form's orientations, and a positive migration volume means that pressure raises the barrier. Under biaxial strain the crystal is a film on the named plane with a free face, and under uniaxial stress a bar along the named direction with free sides, both by linear elasticity. Slopes are for the printed orientation under each equivalent plane or direction. The series takes at each sign the one that lowers the energy most, as if the defect could turn, and does so for the form and the saddle separately, so it gives the easiest copy of this hop, which needn't be enough for long-range travel. The barrier's slopes hold only while a strain splits the lowest form's orientations by less than kT.", "notes": ["The series changes the barrier by more than the margin at which the search met another form. No such rival was strained, so at the larger strains this needn't be the barrier to travel."], "host_crystal": {"space_group": "Fm-3m", "a_b_c_Å": {"PBEsol": [3.83, 3.83, 3.83], "r²SCAN": [3.845, 3.845, 3.845], "RPBE": [3.886, 3.886, 3.886]}, "volume_per_atom_Å3": {"PBEsol": 14.05, "r²SCAN": 14.21, "RPBE": 14.67}, "bulk_modulus_GPa": {"PBEsol": 387, "r²SCAN": 378, "RPBE": 332}, "elastic_constants_in_PBEsol_GPa": {"C11": 649, "C12": 257, "C44": 286}}, "lowest_form": {"structure_in_PBEsol": {"point_group_within_0.04_Å": "mm2", "in_words": "One Mg has 11 Ir at 2.67 to 2.86 Å, and lies 0.16 Å from a site of Ir, which in the perfect crystal has 12 neighbours at a mean 2.71 Å. A site of Ir, which in the perfect crystal has 12 neighbours at a mean 2.71 Å, is empty, with 1 Mg at 2.55 Å and 11 Ir at 2.65 to 2.73 Å from its middle.", "nearest_atoms_Å": ["Mg -0.90 -0.90 0.00", "Ir -0.98 2.76 0.00", "Ir 2.76 -0.98 0.00", "Ir 0.92 -1.00 1.95", "Ir -1.00 0.92 1.95", "Ir 0.90 2.79 1.89", "Ir 0.92 -1.00 -1.95", "Ir 2.79 2.79 0.00", "Ir 2.79 0.90 1.89", "Ir -1.00 0.92 -1.95", "Ir 0.90 2.79 -1.89", "Ir 2.79 0.90 -1.89", "Ir -2.91 0.91 0.00", "Ir 0.91 -2.91 0.00", "Ir -2.93 -1.01 1.91", "Ir -1.01 -2.93 1.91", "Ir -2.93 -1.01 -1.91", "Ir -1.01 -2.93 -1.91", "Ir -2.92 -2.92 0.00"]}, "Bader_charges_and_volumes_in_PBEsol": "Mg +1.59 e and 4.9 Å³", "elastic_dipole_eV": {"PBEsol": [-10.5, -10.5, -6.7, 0.0, 0.0, -1.1], "r²SCAN": [-10.7, -10.7, -6.8, 0.0, 0.0, -1.1], "RPBE": [-8.9, -8.9, -5.3, 0.0, 0.0, -1.1]}, "relaxation_volume_Å3": {"PBEsol": -3.8, "r²SCAN": -4.0, "RPBE": -3.7}}, "saddle": {"structure_in_PBEsol": {"point_group_within_0.04_Å": "m", "in_words": "One Mg has 12 Ir at 2.69 to 2.94 Å, and lies on a site of Ir, which in the perfect crystal has 12 neighbours at a mean 2.71 Å. One Ir lies between the sites, with 4 Ir at 2.46 to 2.50 Å. A site of Ir, which in the perfect crystal has 12 neighbours at a mean 2.71 Å, is empty, with 1 Mg at 2.58 Å and 10 Ir at 2.58 to 2.84 Å from its middle. A site of Ir, which in the perfect crystal has 12 neighbours at a mean 2.71 Å, is empty, with 11 Ir at 2.59 to 2.84 Å from its middle.", "nearest_atoms_Å": ["Mg -2.08 -0.67 0.00", "Ir 0.70 0.28 0.00", "Ir 1.69 1.18 2.06", "Ir 1.69 1.18 -2.06", "Ir -0.28 -0.79 2.04", "Ir -0.28 -0.79 -2.04", "Ir 1.58 2.95 0.00", "Ir 3.46 1.09 0.00", "Ir -0.19 -2.61 0.00", "Ir -2.16 3.02 0.00", "Ir 3.54 -2.66 0.00", "Ir -2.18 1.18 1.95", "Ir -2.18 1.18 -1.95", "Ir 1.66 -2.67 1.91", "Ir 1.66 -2.67 -1.91", "Ir -0.28 3.06 1.91", "Ir 3.56 -0.78 1.91", "Ir -0.28 3.06 -1.91", "Ir 3.56 -0.78 -1.91", "Ir -4.08 1.16 0.00"]}, "Bader_charges_and_volumes_in_PBEsol": "Mg +1.60 e and 4.8 Å³; Ir -0.01 e and 17.5 Å³", "elastic_dipole_eV": {"PBEsol": [-6.3, -9.6, 11.2, 0.0, 0.0, -3.7], "r²SCAN": [-6.0, -8.9, 11.1, 0.0, 0.0, -3.9], "RPBE": [-4.6, -7.7, 11.2, 0.0, 0.0, -3.7]}, "relaxation_volume_Å3": {"PBEsol": -0.6, "r²SCAN": -0.5, "RPBE": -0.2}}, "hop": {"largest_moves_between_its_ends": "Ir by (-1.8, 1.9, 0.0) Å", "barrier_eV": {"PBEsol": 2.8, "r²SCAN": 2.69, "RPBE": 2.51}, "migration_dipole_eV": {"PBEsol": [3.0, -0.4, 20.5, 0.0, 0.0, -3.7], "r²SCAN": [3.4, 0.4, 20.5, 0.0, 0.0, -3.9], "RPBE": [3.0, -0.1, 18.9, 0.0, 0.0, -3.7]}, "migration_volume_Å3": {"PBEsol": 3.2, "r²SCAN": 3.4, "RPBE": 3.5}, "slopes_of_the_barrier": {"meV_per_%_of_biaxial_strain": {"(1 1 1), (1 1 -1)": {"PBEsol": -151, "r²SCAN": -160, "RPBE": -146}, "(1 -1 -1), (1 -1 1)": {"PBEsol": -77, "r²SCAN": -81, "RPBE": -72}}, "meV_per_%_of_strain_under_uniaxial_stress": {"[1 0 0]": {"PBEsol": 27, "r²SCAN": 25, "RPBE": 22}, "[0 1 0]": {"PBEsol": 70, "r²SCAN": 63, "RPBE": 62}, "[0 0 1]": {"PBEsol": -197, "r²SCAN": -194, "RPBE": -181}}}, "classical_rates_with_an_assumed_prefactor_of_1e13_per_s": {"at_400_°C": {"log10_of_hops_per_s": {"PBEsol": -8.0, "r²SCAN": -7.1, "RPBE": -5.8}, "factor_at_1_GPa_of_pressure": {"PBEsol": 0.71, "r²SCAN": 0.69, "RPBE": 0.69}, "range_of_the_methods_in_decades": 2.2}}}, "agreement_of_the_methods": "Each of the defect's volumes and slopes has 3 methods. Of the 7 that aren't close to zero, they agree on every sign, and their range is a median 10% of the largest size.", "series_in_PBEsol": {"hydrostatic_pressure": {"volume_change_%": [-1.5, 0.0, 1.5], "pressure_GPa": [6.04, 0.0, -5.57], "lowest_form": {"mean_distance_from_Mg_to_its_11_nearest_Ir_Å": [2.721, 2.74, 2.759], "mean_distance_from_an_empty_site_of_Ir_to_its_neighbours_Å": [2.659, 2.677, 2.695]}, "saddle": {"mean_distance_from_Mg_to_its_12_nearest_Ir_Å": [2.743, 2.762, 2.78], "mean_distance_from_an_empty_site_of_Ir_to_its_neighbours_less_any_that_has_left_its_site_Å": [2.708, 2.724, 2.74]}, "barrier_eV": [2.917, 2.8, 2.686]}, "biaxial_strain_on_(1 1 1)_unless_another_is_named": {"strain_%": [-2.0, -1.0, 0.0, 1.0, 2.0], "stress_GPa": [-19.63, -9.21, 0.0, 8.11, 15.22], "volume_change_per_unit_strain": 1.49, "lowest_form": {"plane": ["(1 -1 -1)", "(1 -1 -1)", null, "(1 1 1)", "(1 1 1)"], "mean_distance_from_Mg_to_its_11_nearest_Ir_Å": [2.708, 2.724, 2.74, 2.762, 2.787], "mean_distance_from_an_empty_site_of_Ir_to_its_neighbours_Å": [2.642, 2.659, 2.677, 2.695, 2.715]}, "saddle": {"plane": ["(1 -1 -1)", "(1 -1 -1)", null, "(1 1 1)", "(1 1 1)"], "mean_distance_from_Mg_to_its_12_nearest_Ir_Å": [2.729, 2.745, 2.762, 2.781, 2.803], "mean_distance_from_an_empty_site_of_Ir_to_its_neighbours_less_any_that_has_left_its_site_Å": [2.691, 2.708, 2.724, 2.74, 2.756]}, "barrier_eV": [2.904, 2.871, 2.8, 2.656, 2.501]}, "uniaxial_stress_along_[1 0 0]_unless_another_is_named": {"strain_%": [-1.0, 0.0, 1.0], "stress_GPa": [-5.1, 0.0, 4.96], "volume_change_per_unit_strain": 0.43, "lowest_form": {"direction": ["[1 0 0]", null, "[0 0 1]"], "mean_distance_from_Mg_to_its_11_nearest_Ir_Å": [2.737, 2.74, 2.75], "mean_distance_from_an_empty_site_of_Ir_to_its_neighbours_Å": [2.671, 2.677, 2.681]}, "saddle": {"direction": ["[0 1 0]", null, "[0 0 1]"], "mean_distance_from_Mg_to_its_12_nearest_Ir_Å": [2.758, 2.762, 2.768], "mean_distance_from_an_empty_site_of_Ir_to_its_neighbours_less_any_that_has_left_its_site_Å": [2.719, 2.724, 2.729]}, "barrier_eV": [2.735, 2.8, 2.636]}}, "run_times": ["PBEsol relaxation and search for lower states of the perfect supercell, in the DFT code (108 atoms): 64 s on 32 vCPUs (AMD EPYC).", "PBEsol relaxation and search for lower states, in the DFT code (107 atoms): 404 s on 32 vCPUs (AMD EPYC).", "PBEsol relaxations and searches for lower states under strain of the perfect supercell, in the DFT code, 6 runs (108 atoms): 132 to 537 s each on 32 vCPUs (AMD EPYC).", "PBEsol relaxations and searches for lower states under strain, in the DFT code, 3 runs (107 atoms): 828 to 2,104 s each on 32 vCPUs (AMD EPYC).", "PBEsol saddle search, in the DFT code (107 atoms): 516 s on 32 vCPUs (AMD EPYC).", "PBEsol saddle search and search for lower states, in the DFT code (107 atoms): 842 s on 32 vCPUs (AMD EPYC).", "PBEsol saddle searches and searches for lower states under strain, in the DFT code, 3 runs (107 atoms): 1,454 to 2,769 s each on 32 vCPUs (AMD EPYC, Intel Xeon).", "PBEsol saddle searches and searches for lower states under strain, in the DFT code, in which at least one calculation stopped for want of memory (107 atoms): 1,995 s on 32 vCPUs (AMD EPYC).", "r²SCAN relaxation and search for lower states of the perfect supercell, in the DFT code (108 atoms): 136 s on 32 vCPUs (AMD EPYC).", "r²SCAN relaxation and search for lower states, in the DFT code (107 atoms): 1,234 s on 32 vCPUs (AMD EPYC).", "r²SCAN saddle search and search for lower states, in the DFT code (107 atoms): 2,521 s on 32 vCPUs (AMD EPYC).", "RPBE relaxation and search for lower states of the perfect supercell, in the DFT code (108 atoms): 66 s on 32 vCPUs (AMD EPYC).", "RPBE relaxation and search for lower states, in the DFT code (107 atoms): 523 s on 32 vCPUs (Intel Xeon).", "RPBE saddle search and search for lower states, in the DFT code (107 atoms): 924 s on 32 vCPUs (AMD EPYC)."]}